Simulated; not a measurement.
{"material": "amorphous Ga₂Zn₂O₅ on monolayer MoS₂", "family": "amorphous insulators on monolayer channels", "design": {"channel": "MoS2", "host": "Ga", "guest": "Zn", "share": 0.5, "nitrogen": 0}, "what": "one periodic stack of amorphous Ga₂Zn₂O₅ and monolayer MoS₂, with two interfaces", "formula": "Ga32Mo12Zn32H8O84S24", "method": "A stack is periodic, with one perfect trigonal prismatic sheet of 12 formula units between the two faces of a film of the insulator. The film was melted and quenched alone by the learned potential PET-MAD, with every mass set to 25 u, and four hydrogens on each face, which extra anions balance (two H₂O in an oxide). Restraints kept it within 21 Å, the anions apart, and each hydrogen on an anion near its face. That potential, with D3's dispersion, laid the sheet on the film and set the stack's height. Then r²SCAN+rVV10 relaxed its atoms for up to about eight steps at Γ, and r²SCAN at one other k-point lined up the sheet and the film's middle by the potentials at their atoms. The insulator's edges are medians over 6 cells of the glass alone, which PET-MAD quenched and r²SCAN relaxed. They are from PBE0 with 1/ε∞ of exact exchange, in one snapshot of PET-MAD's zero-point and 300 K vibrations. The sheet is cut from the 2H crystal, as r²SCAN+rVV10 relaxes that. Its edges are the free sheet's in HSE06, each moved as spin–orbit coupling moves r²SCAN's. The code is our DFT code, but for the crystal, the spin–orbit shifts and the glass's ε∞, which are VASP's.", "check_against_measurements": {"summary": "This method failed its check, against 20 barriers for holes by photoemission on MoS₂ and WS₂ of one or more layers. A change of insulator was 1.31 eV off (root mean square), where 0.5 was allowed and predicting no change gives 1.28. The values were 1.0 eV off, and the worst, one each of TiO₂ and ZnO, 2.5 eV. Three changes of channel on silica were 0.95 eV off, against 0.57. Six conduction edges by internal photoemission were from 0.4 eV too low to 1.4 eV too high. These figures are from before hydrogen was tethered to the anions in the melt. The channel's gap, which the barrier for electrons subtracts, is unchecked, as are the density, the permittivity and the bonds.", "properties": {}}, "caveats": ["The barriers rest on the dipoles of the film's faces, which the potential and the assumed amount of hydrogen set, and the standard errors leave that out. The potential feels no long-range field, and nothing keeps a film unpolarised. So a stack's barriers are for the film's middle, between faces whose own can differ by 2 eV. An insulator that is grown on a sheet may meet it quite differently, and its screening of the sheet's gap isn't included.", "A stack has a gap if r²SCAN gives it over 0.3 eV at its one k-point. The others are averaged in, and the mean is unsound if they are the majority.", "By our own rule, a cell is partly crystallised if its cations' strongest Bragg peak is over half a perfect crystal's. Glassy ones have 0.15 to 0.4 of it, and some lie between.", "The hybrid's gaps of these glasses can miss those of real films by about 2 eV either way. Silica's is 9.9 eV against a measured 8.9 (Afanas'ev and Stesmans, 2000).", "The quick quench leaves defects in some films, such as molecules of water, or silicon with under four anions."], "against_photoemission": "This very pair wasn't compared. In the check's ZnO on multilayer MoS₂, the barrier for holes is 2.50 eV below one group's measured value. This design may miss by another amount.", "this_stack": {"electron_barrier_ev": 0.257, "hole_barrier_ev": 1.513, "r2scan_gap_at_one_k_point_ev": 2.058}, "mean_of_all_stacks": {"electron_barrier_ev": 0.514, "hole_barrier_ev": 1.256, "percent_with_a_gap": 100.0}, "partly_crystallised": false, "strongest_bragg_peak_of_the_cations": 0.202, "closest_pair_across_without_hydrogen": {"atoms": "S–O", "angstrom": 2.97}, "hydrogens_on_no_anion": 0, "oxygens_with_two_or_more_hydrogens": 1, "quench_ps": 15.6, "structure_from_learned_potential": {"lattice_angstrom": [[11.0, 0.0, 0.0], [-5.5, 9.526, 0.0], [0.0, 0.0, 26.254]], "sites_fractional": [["Mo", 0.1441, 0.6689, 0.0617], ["S", 0.8107, 0.337, 0.002], ["S", 0.8109, 0.3364, 0.1205], ["Mo", 0.3107, 0.0021, 0.0619], ["S", 0.9783, 0.6696, 0.0022], ["S", 0.9767, 0.6701, 0.1206], ["Mo", 0.1429, 0.1689, 0.0603], ["S", 0.8115, 0.8343, 0.0015], ["S", 0.8115, 0.837, 0.1203], ["Mo", 0.3107, 0.5026, 0.0609], ["S", 0.9777, 0.1715, 0.0013], ["S", 0.9762, 0.1689, 0.1194], ["Mo", 0.4776, 0.8347, 0.0617], ["S", 0.144, 0.5031, 0.0018], ["S", 0.1438, 0.5014, 0.1206], ["Mo", 0.4775, 0.3356, 0.061], ["S", 0.1444, 0.0013, 0.0018], ["S", 0.1434, 0.0037, 0.1205], ["Mo", 0.6452, 0.6699, 0.0614], ["S", 0.3115, 0.3364, 0.0013], ["S", 0.3088, 0.335, 0.1191], ["Mo", 0.8127, 0.0022, 0.0601], ["S", 0.4785, 0.6696, 0.0021], ["S", 0.4778, 0.6683, 0.1208], ["Mo", 0.6444, 0.1703, 0.0613], ["S", 0.3108, 0.8354, 0.0029], ["S", 0.3118, 0.8362, 0.1211], ["Mo", 0.8113, 0.5029, 0.0613], ["S", 0.4761, 0.167, 0.0024], ["S", 0.4781, 0.1705, 0.1207], ["Mo", 0.9773, 0.8358, 0.0612], ["S", 0.6452, 0.504, 0.0023], ["S", 0.6444, 0.5027, 0.1203], ["Mo", 0.977, 0.3362, 0.061], ["S", 0.6438, 0.0028, 0.0026], ["S", 0.6479, 0.0032, 0.1193], ["O", 0.7897, 0.4545, 0.8242], ["Zn", 0.8268, 0.1175, 0.4621], ["O", 0.3599, 0.613, 0.877], ["O", 0.2602, 0.8706, 0.5943], ["Zn", 0.9354, 0.2899, 0.6035], ["O", 0.2648, 0.4563, 0.4996], ["O", 0.797, 0.525, 0.2539], ["O", 0.6219, 0.9001, 0.8905], ["O", 0.997, 0.1588, 0.6165], ["Ga", 0.6347, 0.162, 0.3867], ["Ga", 0.1834, 0.8213, 0.8532], ["O", 0.9684, 0.9408, 0.7942], ["Zn", 0.1332, 0.2151, 0.3577], ["O", 0.6227, 0.9897, 0.3661], ["Ga", 0.5224, 0.301, 0.5964], ["Ga", 0.981, 0.4063, 0.3736], ["Ga", 0.4052, 0.1579, 0.3166], ["O", 0.3422, 0.8789, 0.8882], ["Zn", 0.0659, 0.8728, 0.7516], ["Zn", 0.7821, 0.3525, 0.2857], ["O", 0.8078, 0.2254, 0.2384], ["O", 0.7022, 0.4542, 0.5949], ["Zn", 0.6961, 0.2253, 0.5196], ["Ga", 0.9677, 0.2416, 0.2667], ["O", 0.7714, 0.0391, 0.7996], ["O", 0.9419, 0.0787, 0.4163], ["Zn", 0.6606, 0.8445, 0.6549], ["O", 0.4644, 0.1673, 0.3865], ["O", 0.2919, 0.0024, 0.4825], ["O", 0.6469, 0.1265, 0.4536], ["O", 0.7802, 0.2732, 0.6412], ["O", 0.2882, 0.4963, 0.2439], ["O", 0.4479, 0.3636, 0.2141], ["Zn", 0.2066, 0.5667, 0.5448], ["Zn", 0.4995, 0.8991, 0.3096], ["Ga", 0.8902, 0.5437, 0.5721], ["Zn", 0.0086, 0.0685, 0.6779], ["O", 0.765, 0.8786, 0.5729], ["O", 0.6733, 0.7013, 0.7767], ["Ga", 0.6, 0.4461, 0.2551], ["O", 0.9576, 0.6488, 0.6391], ["O", 0.6442, 0.6523, 0.6301], ["O", 0.2111, 0.1769, 0.4221], ["O", 0.7344, 0.6228, 0.4214], ["Ga", 0.4365, 0.7982, 0.864], ["O", 0.6782, 0.8888, 0.4645], ["O", 0.4729, 0.7034, 0.6858], ["O", 0.0306, 0.7468, 0.3276], ["Ga", 0.0235, 0.9637, 0.8624], ["O", 0.5578, 0.9276, 0.619], ["O", 0.1594, 0.6537, 0.815], ["O", 0.6937, 0.4381, 0.7162], ["Ga", 0.9707, 0.5005, 0.4702], ["O", 0.3844, 0.2665, 0.771], ["O", 0.9684, 0.5641, 0.4032], ["O", 0.9677, 0.3389, 0.4465], ["Ga", 0.9553, 0.6995, 0.2625], ["Zn", 0.315, 0.6177, 0.3818], ["Zn", 0.6218, 0.924, 0.5468], ["Zn", 0.6764, 0.484, 0.4762], ["Ga", 0.1299, 0.8327, 0.6431], ["Ga", 0.764, 0.3147, 0.7066], ["O", 0.9328, 0.8498, 0.2445], ["O", 0.2553, 0.1913, 0.3011], ["O", 0.2402, 0.9232, 0.7897], ["Ga", 0.7983, 0.8919, 0.7667], ["O", 0.0933, 0.2165, 0.7308], ["O", 0.0479, 0.852, 0.4298], ["Zn", 0.7516, 0.5784, 0.7757], ["O", 0.5935, 0.607, 0.5126], ["Zn", 0.7458, 0.5653, 0.6588], ["O", 0.943, 0.4088, 0.7367], ["O", 0.8823, 0.6913, 0.5413], ["O", 0.105, 0.6861, 0.234], ["Zn", 0.2921, 0.7948, 0.7558], ["Ga", 0.9225, 0.0514, 0.5602], ["O", 0.1282, 0.6571, 0.4951], ["Ga", 0.4374, 0.5442, 0.6382], ["Ga", 0.1911, 0.8157, 0.4556], ["O", 0.4202, 0.3921, 0.5864], ["Zn", 0.0559, 0.0383, 0.2656], ["O", 0.5187, 0.1642, 0.553], ["O", 0.006, 0.412, 0.2981], ["O", 0.217, 0.1045, 0.8632], ["O", 0.4023, 0.4179, 0.6896], ["Zn", 0.146, 0.3334, 0.4494], ["Ga", 0.2189, 0.5193, 0.8334], ["O", 0.3703, 0.9809, 0.3012], ["O", 0.0068, 0.466, 0.5683], ["Ga", 0.3765, 0.9801, 0.5432], ["Ga", 0.283, 0.327, 0.2408], ["Ga", 0.7327, 0.6971, 0.5658], ["Ga", 0.2789, 0.3376, 0.7435], ["Ga", 0.4104, 0.4391, 0.5209], ["Zn", 0.8005, 0.9795, 0.3638], ["O", 0.3395, 0.6049, 0.5977], ["O", 0.6023, 0.8416, 0.262], ["O", 0.8, 0.2265, 0.883], ["O", 0.8134, 0.9424, 0.7006], ["Ga", 0.9688, 0.5208, 0.7995], ["Ga", 0.7956, 0.0545, 0.8708], ["Ga", 0.0484, 0.0157, 0.4506], ["O", 0.3229, 0.7028, 0.3145], ["O", 0.5923, 0.5922, 0.2872], ["O", 0.4734, 0.3415, 0.4787], ["Zn", 0.0235, 0.5885, 0.6977], ["O", 0.4893, 0.6338, 0.404], ["O", 0.9562, 0.6605, 0.7568], ["O", 0.4716, 0.8394, 0.7904], ["Zn", 0.7554, 0.8077, 0.2747], ["O", 0.7992, 0.426, 0.5027], ["Ga", 0.6295, 0.711, 0.4523], ["Zn", 0.2293, 0.815, 0.338], ["O", 0.7911, 0.2959, 0.3564], ["Zn", 0.59, 0.0985, 0.646], ["O", 0.0511, 0.0716, 0.5144], ["O", 0.0882, 0.9416, 0.682], ["Zn", 0.4845, 0.2947, 0.7095], ["O", 0.0272, 0.3849, 0.8306], ["O", 0.1634, 0.4125, 0.3778], ["O", 0.5485, 0.1321, 0.8239], ["O", 0.3091, 0.8031, 0.4076], ["Zn", 0.4854, 0.6528, 0.754], ["Ga", 0.3709, 0.1738, 0.4452], ["O", 0.8067, 0.8048, 0.3496], ["O", 0.6375, 0.1298, 0.7233], ["O", 0.5437, 0.0249, 0.2162], ["O", 0.0932, 0.2122, 0.2276], ["O", 0.5596, 0.3129, 0.9013], ["O", 0.2154, 0.7492, 0.6882], ["Zn", 0.3667, 0.7683, 0.6369], ["Ga", 0.6741, 0.2899, 0.8587], ["O", 0.4779, 0.1899, 0.6525], ["Zn", 0.5107, 0.9082, 0.4423], ["O", 0.4468, 0.8766, 0.5139], ["O", 0.0246, 0.8033, 0.8778], ["Zn", 0.6202, 0.6265, 0.3579], ["O", 0.9571, 0.1106, 0.3143], ["O", 0.8062, 0.1302, 0.5374], ["Zn", 0.1714, 0.5686, 0.2688], ["Zn", 0.4591, 0.6517, 0.2596], ["O", 0.5759, 0.2954, 0.294], ["Zn", 0.3622, 0.1197, 0.8149], ["Ga", 0.5999, 0.0328, 0.7816], ["O", 0.9327, 0.0362, 0.897], ["Ga", 0.9151, 0.7151, 0.3853], ["Zn", 0.9874, 0.2662, 0.7705], ["O", 0.2996, 0.4981, 0.7753], ["H", 0.7186, 0.1418, 0.229], ["H", 0.5554, 0.9432, 0.2225], ["H", 0.4651, 0.0126, 0.2372], ["H", 0.1017, 0.6811, 0.1973], ["H", 0.2513, 0.1513, 0.8953], ["H", 0.5904, 0.4103, 0.9076], ["H", 0.897, 0.2977, 0.8719], ["H", 0.618, 0.8915, 0.9273]]}, "structure_after_r2scan": {"lattice_angstrom": [[11.0, 0.0, 0.0], [-5.5, 9.526, 0.0], [0.0, 0.0, 26.254]], "sites_fractional": [["Mo", 0.1132, 0.6951, 0.061], ["S", 0.7803, 0.3627, 0.0009], ["S", 0.7791, 0.3612, 0.1201], ["Mo", 0.2796, 0.0282, 0.061], ["S", 0.947, 0.6945, 0.0012], ["S", 0.9457, 0.6953, 0.1203], ["Mo", 0.1128, 0.195, 0.06], ["S", 0.7796, 0.8601, 0.0008], ["S", 0.7803, 0.8628, 0.1198], ["Mo", 0.2803, 0.5284, 0.0602], ["S", 0.9472, 0.1964, 0.0004], ["S", 0.9458, 0.194, 0.1193], ["Mo", 0.4464, 0.8617, 0.0602], ["S", 0.1132, 0.529, 0.001], ["S", 0.1133, 0.5267, 0.1199], ["Mo", 0.4463, 0.3609, 0.0604], ["S", 0.1137, 0.0279, 0.0009], ["S", 0.1125, 0.0289, 0.1201], ["Mo", 0.6132, 0.6952, 0.0607], ["S", 0.2802, 0.3618, 0.0004], ["S", 0.2796, 0.361, 0.1192], ["Mo", 0.7804, 0.0285, 0.0593], ["S", 0.447, 0.6957, 0.0009], ["S", 0.4465, 0.6953, 0.1202], ["Mo", 0.6128, 0.1955, 0.0599], ["S", 0.2785, 0.8614, 0.0015], ["S", 0.2811, 0.8624, 0.1205], ["Mo", 0.78, 0.5285, 0.0607], ["S", 0.4442, 0.193, 0.0011], ["S", 0.4472, 0.1948, 0.1199], ["Mo", 0.9467, 0.8616, 0.0604], ["S", 0.6132, 0.5285, 0.0011], ["S", 0.6128, 0.5279, 0.12], ["Mo", 0.9459, 0.3614, 0.0604], ["S", 0.6122, 0.029, 0.0004], ["S", 0.6155, 0.0293, 0.1185], ["O", 0.8033, 0.4516, 0.8254], ["Zn", 0.8343, 0.1102, 0.4606], ["O", 0.375, 0.6101, 0.8776], ["O", 0.2696, 0.8643, 0.595], ["Zn", 0.9437, 0.2829, 0.6036], ["O", 0.2733, 0.4519, 0.5005], ["O", 0.7976, 0.5113, 0.2517], ["O", 0.6359, 0.8972, 0.8925], ["O", 0.0068, 0.1519, 0.6158], ["Ga", 0.6378, 0.1548, 0.3855], ["Ga", 0.1964, 0.8165, 0.8547], ["O", 0.9788, 0.9372, 0.7961], ["Zn", 0.1292, 0.2056, 0.3582], ["O", 0.6216, 0.9848, 0.3617], ["Ga", 0.5315, 0.2948, 0.5964], ["Ga", 0.9862, 0.4004, 0.3729], ["Ga", 0.403, 0.1545, 0.3192], ["O", 0.3553, 0.8744, 0.8896], ["Zn", 0.0777, 0.8707, 0.753], ["Zn", 0.7822, 0.34, 0.2852], ["O", 0.8054, 0.2089, 0.2377], ["O", 0.7122, 0.446, 0.596], ["Zn", 0.7025, 0.2185, 0.5179], ["Ga", 0.9693, 0.2317, 0.2657], ["O", 0.7851, 0.0403, 0.8015], ["O", 0.9469, 0.0706, 0.4131], ["Zn", 0.6698, 0.8387, 0.6567], ["O", 0.4703, 0.1662, 0.3877], ["O", 0.2984, 0.9952, 0.4826], ["O", 0.6544, 0.1191, 0.452], ["O", 0.7921, 0.2656, 0.6435], ["O", 0.2929, 0.4908, 0.244], ["O", 0.4459, 0.3491, 0.2137], ["Zn", 0.2153, 0.5634, 0.5454], ["Zn", 0.5092, 0.9091, 0.3], ["Ga", 0.8993, 0.5376, 0.5726], ["Zn", 0.0188, 0.0645, 0.6783], ["O", 0.7713, 0.873, 0.5715], ["O", 0.6858, 0.6986, 0.7775], ["Ga", 0.5999, 0.4324, 0.2541], ["O", 0.9678, 0.6424, 0.6399], ["O", 0.6553, 0.6484, 0.6303], ["O", 0.2167, 0.1727, 0.4225], ["O", 0.7406, 0.6141, 0.4211], ["Ga", 0.4508, 0.7954, 0.8653], ["O", 0.6843, 0.8821, 0.4583], ["O", 0.4818, 0.6972, 0.6867], ["O", 0.0295, 0.7263, 0.3263], ["Ga", 0.0373, 0.9637, 0.8641], ["O", 0.5681, 0.9235, 0.6211], ["O", 0.1724, 0.6499, 0.8164], ["O", 0.7072, 0.4362, 0.7172], ["Ga", 0.9779, 0.4926, 0.4701], ["O", 0.3948, 0.2597, 0.7712], ["O", 0.9751, 0.5567, 0.4035], ["O", 0.9763, 0.3318, 0.4462], ["Ga", 0.9572, 0.6861, 0.2608], ["Zn", 0.3254, 0.6157, 0.3796], ["Zn", 0.6282, 0.9202, 0.5488], ["Zn", 0.6826, 0.4761, 0.476], ["Ga", 0.139, 0.8265, 0.644], ["Ga", 0.776, 0.3113, 0.7082], ["O", 0.94, 0.8404, 0.2438], ["O", 0.2557, 0.1905, 0.3022], ["O", 0.2519, 0.9198, 0.7915], ["Ga", 0.8094, 0.8901, 0.7682], ["O", 0.1036, 0.2115, 0.7318], ["O", 0.0561, 0.8466, 0.4275], ["Zn", 0.7659, 0.5765, 0.7765], ["O", 0.6026, 0.6027, 0.5123], ["Zn", 0.7558, 0.5599, 0.6589], ["O", 0.9551, 0.4041, 0.7386], ["O", 0.8916, 0.6858, 0.5425], ["O", 0.107, 0.6744, 0.2316], ["Zn", 0.3045, 0.7932, 0.757], ["Ga", 0.9295, 0.0455, 0.5595], ["O", 0.1342, 0.6508, 0.4955], ["Ga", 0.4476, 0.5397, 0.6387], ["Ga", 0.1962, 0.8089, 0.4556], ["O", 0.431, 0.3883, 0.5871], ["Zn", 0.0585, 0.0299, 0.2651], ["O", 0.5262, 0.1579, 0.5525], ["O", 0.0084, 0.4022, 0.2967], ["O", 0.2294, 0.1069, 0.8634], ["O", 0.4149, 0.4155, 0.6908], ["Zn", 0.1598, 0.3358, 0.4482], ["Ga", 0.2321, 0.5158, 0.8346], ["O", 0.3548, 0.9749, 0.3036], ["O", 0.0154, 0.4597, 0.5688], ["Ga", 0.3838, 0.9736, 0.5433], ["Ga", 0.284, 0.3203, 0.2409], ["Ga", 0.7413, 0.6929, 0.5657], ["Ga", 0.2895, 0.3318, 0.7441], ["Ga", 0.4198, 0.4361, 0.5218], ["Zn", 0.7965, 0.9679, 0.3626], ["O", 0.351, 0.6018, 0.5977], ["O", 0.6132, 0.8306, 0.2634], ["O", 0.8132, 0.2264, 0.8856], ["O", 0.8228, 0.9404, 0.7021], ["Ga", 0.9819, 0.5168, 0.8008], ["Ga", 0.8082, 0.0547, 0.873], ["Ga", 0.0527, 0.0089, 0.4486], ["O", 0.3287, 0.7, 0.3127], ["O", 0.5948, 0.5779, 0.287], ["O", 0.4792, 0.3353, 0.4799], ["Zn", 0.0335, 0.584, 0.6992], ["O", 0.4926, 0.6189, 0.4033], ["O", 0.9695, 0.6573, 0.7584], ["O", 0.4848, 0.8385, 0.7918], ["Zn", 0.763, 0.7968, 0.2744], ["O", 0.8064, 0.4195, 0.5025], ["Ga", 0.6356, 0.7026, 0.4508], ["Zn", 0.2313, 0.8042, 0.3392], ["O", 0.7959, 0.2909, 0.3563], ["Zn", 0.6002, 0.0943, 0.6481], ["O", 0.0537, 0.0576, 0.5133], ["O", 0.0968, 0.9357, 0.6828], ["Zn", 0.4975, 0.2921, 0.71], ["O", 0.0406, 0.3803, 0.8324], ["O", 0.1692, 0.4084, 0.3765], ["O", 0.5616, 0.13, 0.8278], ["O", 0.3145, 0.7944, 0.4082], ["Zn", 0.497, 0.6437, 0.7542], ["Ga", 0.3753, 0.1682, 0.4464], ["O", 0.8124, 0.7953, 0.3493], ["O", 0.6448, 0.1282, 0.7257], ["O", 0.5216, 0.0082, 0.2293], ["O", 0.0948, 0.2031, 0.2261], ["O", 0.5789, 0.3256, 0.903], ["O", 0.2257, 0.7454, 0.6896], ["Zn", 0.3761, 0.7639, 0.6379], ["Ga", 0.6875, 0.2903, 0.8614], ["O", 0.4879, 0.1856, 0.6529], ["Zn", 0.5158, 0.9012, 0.4414], ["O", 0.4569, 0.8724, 0.5142], ["O", 0.041, 0.805, 0.8802], ["Zn", 0.626, 0.615, 0.3571], ["O", 0.9569, 0.0992, 0.3127], ["O", 0.8131, 0.1232, 0.5362], ["Zn", 0.1751, 0.562, 0.2685], ["Zn", 0.4634, 0.6451, 0.2628], ["O", 0.5756, 0.2826, 0.2937], ["Zn", 0.3753, 0.1166, 0.8165], ["Ga", 0.6118, 0.0321, 0.784], ["O", 0.9452, 0.035, 0.8988], ["Ga", 0.9202, 0.7063, 0.3843], ["Zn", 0.9977, 0.26, 0.7725], ["O", 0.3121, 0.4921, 0.7767], ["H", 0.7209, 0.1181, 0.2336], ["H", 0.5047, 0.9343, 0.2056], ["H", 0.4298, 0.9964, 0.2387], ["H", 0.0981, 0.6581, 0.1952], ["H", 0.2589, 0.1743, 0.8907], ["H", 0.6127, 0.4248, 0.906], ["H", 0.9098, 0.2973, 0.874], ["H", 0.6493, 0.8473, 0.9206]]}, "definitions": "The barrier for holes is the channel's valence edge less the insulator's, and that for electrons is the insulator's conduction edge less the channel's. By our own rule, the glass's valence edge passes over one filled level for every 20 anions, which in oxides usually puts it 0.2 to 0.7 eV under the highest, and with nitrogen can put it further. Its conduction edge passes over up to as many empty levels that are spread over fewer than ten atoms.", "run_times": ["r²SCAN and HSE06 on the channel in our DFT code, 2 runs (3 to 12 atoms): 8 to 30 s each on 16 vCPUs (AMD EPYC, Intel Xeon).", "melt, quench and vibrations of the glass with PET-MAD, 6 runs (135 atoms): 3,164 to 4,138 s each on 4 vCPUs (AMD EPYC).", "r²SCAN relaxation of the glass in our DFT code, 6 runs (135 atoms): 243 to 547 s each on 16 vCPUs (AMD EPYC, Intel Xeon).", "levels of the glass in our DFT code, once with HSE06 and twice with dielectric-dependent PBE0, 6 runs (135 atoms): 527 to 1,126 s each on 16 vCPUs (AMD EPYC, Intel Xeon).", "melt and quench of the film with PET-MAD, 16 runs (156 atoms): 2,494 to 3,147 s each on 4 vCPUs (AMD EPYC, Intel Xeon).", "relaxation of the sheet on the film with PET-MAD and D3, 16 runs (192 atoms): 494 to 1,355 s each on 4 vCPUs (AMD EPYC, Intel Xeon).", "r²SCAN+rVV10 relaxation of the stack in our DFT code, 16 runs (192 atoms): 72 to 145 s each on 16 vCPUs (AMD EPYC, Intel Xeon)."]}